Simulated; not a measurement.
{"series": "Responses to fields and strains: AlN with n Li on cation sites and n Ta on cation sites, in a cell of 48 formula units, stress-free", "what_changes": "the number n", "about": "These values are gathered from the members' own records, and the series may have further members that aren't given here. A pair of members is compared in the methods that have both. The methods disagree on it if two put it in opposite orders, each by more than any stated margin, and it's otherwise too close to tell if one is within that margin. Signs are counted likewise. A percentage is null where the mean size is within the margin. Agreement between methods doesn't show that they're right.", "quantities": [{"quantity": "the wurtzite phase's static permittivity along c", "methods_and_checks": ["DFT, for one domain at 0 K, from structures that the learned potential PET-MAD proposed. Each functional has its own relaxations. Against measurements, the static permittivity of stress-free cells in r²SCAN+rVV10 had errors of −35 to +15% (9 values) in AlN and its alloys."], "members": [{"member": "n = 0 (Al48N48)", "r²SCAN+rVV10": 9.15, "r²SCAN": 9.17, "PBEsol": 9.79, "LDA": 9.53, "HSE06": 9.15}, {"member": "n = 2 (Al44Li2Ta2N48)", "r²SCAN+rVV10": 10.29, "r²SCAN": 10.3, "PBEsol": 11.08, "LDA": 10.81, "HSE06": 10.31}, {"member": "n = 4 (Al40Li4Ta4N48)", "r²SCAN+rVV10": 13.43, "r²SCAN": 13.39, "PBEsol": 14.7, "LDA": 14.53, "HSE06": 13.48}, {"member": "n = 6 (Al36Li6Ta6N48)", "note": "Its own record lists a doubt. In r²SCAN+rVV10 and r²SCAN the wurtzite phase's gap is under 0.6 eV, where a functional's error in the gap can weigh heavily on the responses.", "r²SCAN+rVV10": 18.68, "r²SCAN": 18.83, "HSE06": 18.43}, {"member": "n = 8 (Al32Li8Ta8N48)", "r²SCAN+rVV10": 21.54, "r²SCAN": 22.15, "PBEsol": 24.57, "LDA": 31.23, "HSE06": 22.06}], "agreement": {"margin": 0.05, "all methods": {"on_each_member's_sign": {"agree": 5, "disagree": 0}, "on_each_pair's_order": {"agree": 10, "disagree": 0}}, "r²SCAN against r²SCAN+rVV10": {"on_each_member's_sign": {"agree": 5, "disagree": 0}, "on_each_pair's_order": {"agree": 10, "disagree": 0}, "mean_difference": 0.15, "mean_absolute_difference_as_percent_of_the_mean_size": 1.1, "mean_absolute_difference_in_changes_between_members_as_percent_of_their_mean_size": 4.3}, "HSE06 against r²SCAN+rVV10": {"on_each_member's_sign": {"agree": 5, "disagree": 0}, "on_each_pair's_order": {"agree": 10, "disagree": 0}, "mean_difference": 0.068, "mean_absolute_difference_as_percent_of_the_mean_size": 1.1, "mean_absolute_difference_in_changes_between_members_as_percent_of_their_mean_size": 4.8}, "PBEsol against r²SCAN+rVV10": {"on_each_member's_sign": {"agree": 4, "disagree": 0}, "on_each_pair's_order": {"agree": 6, "disagree": 0}, "mean_difference": 1.43, "mean_absolute_difference_as_percent_of_the_mean_size": 10.5, "mean_absolute_difference_in_changes_between_members_as_percent_of_their_mean_size": 19.0}, "LDA against r²SCAN+rVV10": {"on_each_member's_sign": {"agree": 4, "disagree": 0}, "on_each_pair's_order": {"agree": 6, "disagree": 0}, "mean_difference": 2.92, "mean_absolute_difference_as_percent_of_the_mean_size": 21.5, "mean_absolute_difference_in_changes_between_members_as_percent_of_their_mean_size": 70.7}}}, {"quantity": "the wurtzite phase's e33, in C/m²", "methods_and_checks": ["DFT, for one domain at 0 K, from structures that the learned potential PET-MAD proposed. Each functional has its own relaxations. Against measurements, the constants e of stress-free cells in r²SCAN+rVV10 had errors of −13 to +24% (14 values) in AlN and its alloys."], "members": [{"member": "n = 0 (Al48N48)", "r²SCAN+rVV10": 1.51, "r²SCAN": 1.46, "PBEsol": 1.59, "LDA": 1.64, "HSE06": 1.53}, {"member": "n = 2 (Al44Li2Ta2N48)", "r²SCAN+rVV10": 1.76, "r²SCAN": 1.7, "PBEsol": 1.86, "LDA": 1.94, "HSE06": 1.78}, {"member": "n = 4 (Al40Li4Ta4N48)", "r²SCAN+rVV10": 2.2, "r²SCAN": 2.07, "PBEsol": 2.39, "LDA": 2.56, "HSE06": 2.2}, {"member": "n = 6 (Al36Li6Ta6N48)", "note": "Its own record lists a doubt. In r²SCAN+rVV10 and r²SCAN the wurtzite phase's gap is under 0.6 eV, where a functional's error in the gap can weigh heavily on the responses.", "r²SCAN+rVV10": 1.97, "r²SCAN": 1.65, "HSE06": 1.9}, {"member": "n = 8 (Al32Li8Ta8N48)", "r²SCAN+rVV10": 3.46, "r²SCAN": 3.31, "PBEsol": 4.28, "LDA": 4.2, "HSE06": 3.54}], "agreement": {"margin": 0.015, "all methods": {"on_each_member's_sign": {"agree": 5, "disagree": 0}, "on_each_pair's_order": {"agree": 9, "disagree": 1}}, "r²SCAN against r²SCAN+rVV10": {"on_each_member's_sign": {"agree": 5, "disagree": 0}, "on_each_pair's_order": {"agree": 9, "disagree": 1}, "mean_difference": -0.142, "mean_absolute_difference_as_percent_of_the_mean_size": 6.5, "mean_absolute_difference_in_changes_between_members_as_percent_of_their_mean_size": 14.5}, "HSE06 against r²SCAN+rVV10": {"on_each_member's_sign": {"agree": 5, "disagree": 0}, "on_each_pair's_order": {"agree": 10, "disagree": 0}, "mean_difference": 0.01, "mean_absolute_difference_as_percent_of_the_mean_size": 1.7, "mean_absolute_difference_in_changes_between_members_as_percent_of_their_mean_size": 7.4}, "PBEsol against r²SCAN+rVV10": {"on_each_member's_sign": {"agree": 4, "disagree": 0}, "on_each_pair's_order": {"agree": 6, "disagree": 0}, "mean_difference": 0.298, "mean_absolute_difference_as_percent_of_the_mean_size": 13.3, "mean_absolute_difference_in_changes_between_members_as_percent_of_their_mean_size": 36.7}, "LDA against r²SCAN+rVV10": {"on_each_member's_sign": {"agree": 4, "disagree": 0}, "on_each_pair's_order": {"agree": 6, "disagree": 0}, "mean_difference": 0.352, "mean_absolute_difference_as_percent_of_the_mean_size": 15.8, "mean_absolute_difference_in_changes_between_members_as_percent_of_their_mean_size": 32.0}}}, {"quantity": "the wurtzite phase's d33 with its plane clamped, in pm/V", "methods_and_checks": ["DFT, for one domain at 0 K, from structures that the learned potential PET-MAD proposed. Each functional has its own relaxations. Against measurements, the constants d of stress-free cells in r²SCAN+rVV10 had errors of −22 to +28% (9 values) in AlN and its alloys."], "members": [{"member": "n = 0 (Al48N48)", "r²SCAN+rVV10": 3.92, "r²SCAN": 3.81, "PBEsol": 4.48, "LDA": 4.43, "HSE06": 4.02}, {"member": "n = 2 (Al44Li2Ta2N48)", "r²SCAN+rVV10": 5.36, "r²SCAN": 5.17, "PBEsol": 6.2, "LDA": 6.21, "HSE06": 5.5}, {"member": "n = 4 (Al40Li4Ta4N48)", "r²SCAN+rVV10": 9.04, "r²SCAN": 8.39, "PBEsol": 11.11, "LDA": 11.66, "HSE06": 9.27}, {"member": "n = 6 (Al36Li6Ta6N48)", "note": "Its own record lists a doubt. In r²SCAN+rVV10 and r²SCAN the wurtzite phase's gap is under 0.6 eV, where a functional's error in the gap can weigh heavily on the responses.", "r²SCAN+rVV10": 9.71, "r²SCAN": 8.06, "HSE06": 9.74}, {"member": "n = 8 (Al32Li8Ta8N48)", "note": "Its own record lists a doubt. The wurtzite phase's softest strain has a modulus of 69 GPa in r²SCAN+rVV10, 70 GPa in r²SCAN, 40 GPa in PBEsol, 28 GPa in LDA and 70 GPa in HSE06, so the constants d that involve it are uncertain.", "r²SCAN+rVV10": 20.42, "r²SCAN": 19.15, "PBEsol": 35.99, "LDA": 34.65, "HSE06": 21.77}], "agreement": {"margin": 0.05, "all methods": {"on_each_member's_sign": {"agree": 5, "disagree": 0}, "on_each_pair's_order": {"agree": 9, "disagree": 1}}, "r²SCAN against r²SCAN+rVV10": {"on_each_member's_sign": {"agree": 5, "disagree": 0}, "on_each_pair's_order": {"agree": 9, "disagree": 1}, "mean_difference": -0.774, "mean_absolute_difference_as_percent_of_the_mean_size": 8.0, "mean_absolute_difference_in_changes_between_members_as_percent_of_their_mean_size": 11.1}, "HSE06 against r²SCAN+rVV10": {"on_each_member's_sign": {"agree": 5, "disagree": 0}, "on_each_pair's_order": {"agree": 10, "disagree": 0}, "mean_difference": 0.37, "mean_absolute_difference_as_percent_of_the_mean_size": 3.8, "mean_absolute_difference_in_changes_between_members_as_percent_of_their_mean_size": 7.4}, "PBEsol against r²SCAN+rVV10": {"on_each_member's_sign": {"agree": 4, "disagree": 0}, "on_each_pair's_order": {"agree": 6, "disagree": 0}, "mean_difference": 4.76, "mean_absolute_difference_as_percent_of_the_mean_size": 49.1, "mean_absolute_difference_in_changes_between_members_as_percent_of_their_mean_size": 87.0}, "LDA against r²SCAN+rVV10": {"on_each_member's_sign": {"agree": 4, "disagree": 0}, "on_each_pair's_order": {"agree": 6, "disagree": 0}, "mean_difference": 4.55, "mean_absolute_difference_as_percent_of_the_mean_size": 47.0, "mean_absolute_difference_in_changes_between_members_as_percent_of_their_mean_size": 80.7}}}, {"quantity": "the wurtzite phase's thickness coupling kt², in %", "methods_and_checks": ["DFT, for one domain at 0 K, from structures that the learned potential PET-MAD proposed. Each functional has its own relaxations. Against measurements, the coupling of stress-free cells in r²SCAN+rVV10 had errors of −4 to +94% (7 values) in AlN and its alloys."], "members": [{"member": "n = 0 (Al48N48)", "r²SCAN+rVV10": 6.8, "r²SCAN": 6.4, "PBEsol": 7.6, "LDA": 7.9, "HSE06": 7.1}, {"member": "n = 2 (Al44Li2Ta2N48)", "r²SCAN+rVV10": 9.4, "r²SCAN": 8.8, "PBEsol": 10.5, "LDA": 11.2, "HSE06": 9.7}, {"member": "n = 4 (Al40Li4Ta4N48)", "r²SCAN+rVV10": 14.4, "r²SCAN": 12.8, "PBEsol": 17.0, "LDA": 18.8, "HSE06": 14.6}, {"member": "n = 6 (Al36Li6Ta6N48)", "note": "Its own record lists a doubt. In r²SCAN+rVV10 and r²SCAN the wurtzite phase's gap is under 0.6 eV, where a functional's error in the gap can weigh heavily on the responses.", "r²SCAN+rVV10": 10.4, "r²SCAN": 7.4, "HSE06": 10.2}, {"member": "n = 8 (Al32Li8Ta8N48)", "r²SCAN+rVV10": 27.0, "r²SCAN": 24.5, "PBEsol": 41.5, "LDA": 34.5, "HSE06": 28.3}], "agreement": {"margin": 0.15, "all methods": {"on_each_member's_sign": {"agree": 5, "disagree": 0}, "on_each_pair's_order": {"agree": 9, "disagree": 1}}, "r²SCAN against r²SCAN+rVV10": {"on_each_member's_sign": {"agree": 5, "disagree": 0}, "on_each_pair's_order": {"agree": 9, "disagree": 1}, "mean_difference": -1.62, "mean_absolute_difference_as_percent_of_the_mean_size": 11.9, "mean_absolute_difference_in_changes_between_members_as_percent_of_their_mean_size": 15.6}, "HSE06 against r²SCAN+rVV10": {"on_each_member's_sign": {"agree": 5, "disagree": 0}, "on_each_pair's_order": {"agree": 10, "disagree": 0}, "mean_difference": 0.38, "mean_absolute_difference_as_percent_of_the_mean_size": 3.4, "mean_absolute_difference_in_changes_between_members_as_percent_of_their_mean_size": 6.8}, "PBEsol against r²SCAN+rVV10": {"on_each_member's_sign": {"agree": 4, "disagree": 0}, "on_each_pair's_order": {"agree": 6, "disagree": 0}, "mean_difference": 4.75, "mean_absolute_difference_as_percent_of_the_mean_size": 33.0, "mean_absolute_difference_in_changes_between_members_as_percent_of_their_mean_size": 64.9}, "LDA against r²SCAN+rVV10": {"on_each_member's_sign": {"agree": 4, "disagree": 0}, "on_each_pair's_order": {"agree": 6, "disagree": 0}, "mean_difference": 3.7, "mean_absolute_difference_as_percent_of_the_mean_size": 25.7, "mean_absolute_difference_in_changes_between_members_as_percent_of_their_mean_size": 33.2}}}, {"quantity": "the wurtzite phase's C33, in GPa", "methods_and_checks": ["DFT, for one domain at 0 K, from structures that the learned potential PET-MAD proposed. Each functional has its own relaxations. Against measurements, the stiffness of stress-free cells in r²SCAN+rVV10 had errors of −16 to +14% (19 values) in AlN and its alloys."], "members": [{"member": "n = 0 (Al48N48)", "r²SCAN+rVV10": 384.0, "r²SCAN": 384.0, "PBEsol": 354.0, "LDA": 371.0, "HSE06": 381.0}, {"member": "n = 2 (Al44Li2Ta2N48)", "r²SCAN+rVV10": 328.0, "r²SCAN": 329.0, "PBEsol": 300.0, "LDA": 312.0, "HSE06": 324.0}, {"member": "n = 4 (Al40Li4Ta4N48)", "r²SCAN+rVV10": 244.0, "r²SCAN": 247.0, "PBEsol": 215.0, "LDA": 220.0, "HSE06": 238.0}, {"member": "n = 6 (Al36Li6Ta6N48)", "note": "Its own record lists a doubt. In r²SCAN+rVV10 and r²SCAN the wurtzite phase's gap is under 0.6 eV, where a functional's error in the gap can weigh heavily on the responses.", "r²SCAN+rVV10": 203.0, "r²SCAN": 204.0, "HSE06": 195.0}, {"member": "n = 8 (Al32Li8Ta8N48)", "r²SCAN+rVV10": 169.0, "r²SCAN": 173.0, "PBEsol": 119.0, "LDA": 121.0, "HSE06": 163.0}], "agreement": {"margin": 1.5, "all methods": {"on_each_member's_sign": {"agree": 5, "disagree": 0}, "on_each_pair's_order": {"agree": 10, "disagree": 0}}, "r²SCAN against r²SCAN+rVV10": {"on_each_member's_sign": {"agree": 5, "disagree": 0}, "on_each_pair's_order": {"agree": 10, "disagree": 0}, "mean_difference": 1.8, "mean_absolute_difference_as_percent_of_the_mean_size": 0.7, "mean_absolute_difference_in_changes_between_members_as_percent_of_their_mean_size": 1.8}, "HSE06 against r²SCAN+rVV10": {"on_each_member's_sign": {"agree": 5, "disagree": 0}, "on_each_pair's_order": {"agree": 10, "disagree": 0}, "mean_difference": -5.4, "mean_absolute_difference_as_percent_of_the_mean_size": 2.0, "mean_absolute_difference_in_changes_between_members_as_percent_of_their_mean_size": 2.2}, "PBEsol against r²SCAN+rVV10": {"on_each_member's_sign": {"agree": 4, "disagree": 0}, "on_each_pair's_order": {"agree": 6, "disagree": 0}, "mean_difference": -34.2, "mean_absolute_difference_as_percent_of_the_mean_size": 12.2, "mean_absolute_difference_in_changes_between_members_as_percent_of_their_mean_size": 9.2}, "LDA against r²SCAN+rVV10": {"on_each_member's_sign": {"agree": 4, "disagree": 0}, "on_each_pair's_order": {"agree": 6, "disagree": 0}, "mean_difference": -25.2, "mean_absolute_difference_as_percent_of_the_mean_size": 9.0, "mean_absolute_difference_in_changes_between_members_as_percent_of_their_mean_size": 15.5}}}]}